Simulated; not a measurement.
{"material": "monolayer h-BN on Ca₂N", "family": "monolayer boron nitride on conductors", "design": {"channel": "h-BN", "contact": "Ca2N", "face": null}, "system": "monolayer h-BN on Ca₂N", "channel": "h-BN", "contact": "Ca₂N", "contact_structure": "rhombohedral", "contact_face": "(0001)", "method": "One unstrained sheet on a slab of the contact, relaxed in r²SCAN+rVV10 by our DFT code, with 0.1 eV of Gaussian smearing, from a structure that the learned potential PET-MAD had chosen and relaxed. The free sheet's HSE06 band edges, with spin–orbit shifts from r²SCAN in VASP, are placed by the electrostatic potential at the sheet's innermost atoms. The values are the cells' weighted mean.", "check_against_measurements": {"summary": "Against published spectra on nine clean conductors (graphite, and faces of Cu, Ni, Pt, Ir, Rh and Ru, such as those of Fernandez et al.), the hole barriers were all too low, by 0.49 eV on average. The change from one contact to another was 0.40 eV off (root mean square), against 0.93 for predicting no change, or 0.39 against 0.52 without Ni. Rh counts at the upper of its two bands, and Ru at an upper band that was read by eye from a figure of Brugger et al. (2008). With the value that they state, the change is 1.14 eV off, against 1.44. A tenth measured contact gave no result. The other properties, the metallic compounds and the layered conductors but graphite weren't compared. These figures are from single relaxations, with no second start close to the contact.", "properties": {"hole barrier": {"bar": "missed, with an error in a change of 1.14 eV if Ru counts at its source's own value, against a bar of 0.40 and 1.44 for predicting no change, though the least resolved change rests on the 0.40 eV that its upper band gives", "least_change_taken_as_resolved": "0.4 eV"}}}, "known_limit": "A grown sheet's large moiré, with its tightly and loosely bound regions, isn't represented. Free h-BN's calculated conduction edge lies at Γ and near the vacuum level, so it is probably a diffuse state outside the sheet, which a contact would move. It was shifted rigidly all the same. The barrier to the sheet's own band at K is about 0.5 eV higher.", "limits": "This is an ideal, clean and static contact to an undoped sheet, unlike a metal that is evaporated straight onto one. The free sheet's edges are moved rigidly, which leaves out the contact's screening of the gap and the mixing of their states. Barriers read from transistors can be far lower. Only pure Fe, Co and Ni have spin, and no charge density wave is looked for, though a contact's free top layer can relax into one. The sheet can shift one thin slab's work function by up to about 0.3 eV.", "definitions": "The electron barrier is the sheet's conduction edge less the Fermi level, and the hole barrier the Fermi level less its valence edge. The spacing is between the two facing planes of atoms. The work of separation parts the two without letting either relax.", "free_sheet": {"structure": "honeycomb", "lattice_A": [2.499, 2.499], "ionisation_energy_eV": 6.576, "electron_affinity_eV": 0.955}, "values": {"electron_barrier_eV": 1.937, "hole_barrier_eV": 3.684, "work_function_of_slab_underside_eV": 3.556, "vacuum_level_change_on_adding_sheet_eV": -0.569, "rigid_work_of_separation_J_per_m2": 0.146, "spacing_between_outer_planes_A": 4.42}, "cells": [{"contact_thickness": "2 layers", "contact_strains": [0.0309, -0.0229], "area_A2": 167.72, "weight": 1, "values": {"electron_barrier_eV": 1.937, "hole_barrier_eV": 3.684, "work_function_of_slab_underside_eV": 3.556, "vacuum_level_change_on_adding_sheet_eV": -0.569, "rigid_work_of_separation_J_per_m2": 0.146, "spacing_between_outer_planes_A": 4.42}, "largest_force_eV_per_A": 0.035, "structure_from_learned_potential": {"cell_A": [[-1.25, -10.823, 0.0], [14.997, -4.329, 0.0], [0.0, 0.0, 27.199]], "symbols": ["B", "N", "B", "N", "B", "N", "B", "N", "B", "N", "B", "N", "B", "N", "B", "N", "B", "N", "B", "N", "B", "N", "B", "N", "B", "N", "B", "N", "B", "N", "B", "N", "B", "N", "B", "N", "B", "N", "B", "N", "B", "N", "B", "N", "B", "N", "B", "N", "B", "N", "B", "N", "B", "N", "B", "N", "B", "N", "B", "N", "B", "N", "Ca", "Ca", "Ca", "Ca", "Ca", "Ca", "Ca", "Ca", "Ca", "Ca", "Ca", "Ca", "Ca", "Ca", "Ca", "N", "N", "N", "N", "N", "N", "N", "N", "N", "N", "N", "N", "N", "N", "N", "Ca", "Ca", "Ca", "Ca", "Ca", "Ca", "Ca", "Ca", "Ca", "Ca", "Ca", "Ca", "Ca", "Ca", "Ca", "Ca", "Ca", "Ca", "Ca", "Ca", "Ca", "Ca", "Ca", "Ca", "Ca", "Ca", "Ca", "Ca", "Ca", "Ca", "N", "N", "N", "N", "N", "N", "N", "N", "N", "N", "N", "N", "N", "N", "N", "Ca", "Ca", "Ca", "Ca", "Ca", "Ca", "Ca", "Ca", "Ca", "Ca", "Ca", "Ca", "Ca", "Ca", "Ca"], "positions_A": [[1.637, -11.33, 20.068], [1.638, -9.884, 20.036], [0.388, -9.161, 20.119], [0.389, -7.721, 20.15], [4.134, -11.324, 20.002], [4.138, -9.882, 19.916], [2.889, -9.158, 19.97], [2.885, -7.714, 19.977], [1.638, -7.001, 20.123], [1.639, -5.556, 20.182], [0.388, -4.834, 20.193], [0.389, -3.39, 20.199], [7.888, -13.487, 20.097], [7.888, -12.044, 20.091], [6.639, -11.326, 20.08], [6.636, -9.884, 20.056], [5.387, -9.164, 19.991], [5.385, -7.715, 20.001], [4.131, -6.99, 20.014], [4.135, -5.55, 20.047], [2.889, -4.83, 20.159], [2.891, -3.387, 20.18], [1.64, -2.669, 20.19], [1.641, -1.229, 20.109], [0.392, -0.506, 20.123], [0.389, 0.94, 20.124], [10.386, -13.494, 20.119], [10.385, -12.048, 20.158], [9.136, -11.324, 20.154], [9.134, -9.882, 20.147], [7.884, -9.161, 20.125], [7.887, -7.717, 20.104], [6.637, -6.996, 20.069], [6.638, -5.554, 20.076], [5.386, -4.833, 20.092], [5.388, -3.388, 20.121], [4.139, -2.665, 20.133], [4.136, -1.225, 20.035], [12.884, -13.491, 20.127], [12.885, -12.05, 20.151], [11.637, -11.328, 20.167], [11.639, -9.884, 20.152], [10.386, -9.163, 20.139], [10.389, -7.722, 20.073], [9.141, -6.998, 20.092], [9.137, -5.554, 20.069], [7.888, -4.834, 20.087], [7.886, -3.389, 20.091], [6.637, -2.668, 20.099], [6.637, -1.224, 20.053], [14.136, -11.327, 20.166], [14.138, -9.885, 20.145], [12.892, -9.162, 20.138], [12.889, -7.722, 20.089], [11.638, -7.004, 20.088], [11.638, -5.555, 20.074], [10.385, -4.831, 20.083], [10.385, -3.389, 20.085], [14.134, -6.996, 20.143], [14.139, -5.553, 20.109], [12.891, -4.831, 20.098], [12.887, -3.389, 20.088], [8.897, -3.286, 15.68], [11.716, -5.583, 15.612], [-0.041, 0.04, 15.703], [2.797, -2.256, 15.678], [5.634, -4.583, 15.682], [8.474, -6.88, 15.668], [11.288, -9.168, 15.693], [-0.462, -3.562, 15.69], [2.413, -5.88, 15.67], [5.231, -8.202, 15.658], [8.055, -10.506, 15.661], [10.892, -12.808, 15.694], [-0.859, -7.152, 15.726], [1.989, -9.47, 15.7], [4.799, -11.789, 15.692], [6.44, -6.542, 14.542], [9.268, -8.844, 14.537], [12.517, -7.551, 14.523], [0.361, -5.523, 14.561], [3.198, -7.84, 14.536], [6.023, -10.157, 14.534], [8.864, -12.464, 14.539], [12.104, -11.144, 14.577], [-0.058, -9.125, 14.586], [2.772, -11.436, 14.551], [6.857, -2.932, 14.558], [9.682, -5.235, 14.519], [12.944, -3.93, 14.53], [0.764, -1.914, 14.552], [3.61, -4.224, 14.541], [7.674, -4.927, 13.193], [10.503, -7.246, 13.172], [13.77, -5.936, 13.183], [1.589, -3.915, 13.206], [4.431, -6.229, 13.185], [7.262, -8.541, 13.184], [10.102, -10.846, 13.206], [13.339, -9.545, 13.213], [1.169, -7.523, 13.215], [4.005, -9.842, 13.191], [6.838, -12.151, 13.198], [10.924, -3.612, 13.178], [12.932, -13.142, 13.219], [0.755, -11.119, 13.214], [4.842, -2.618, 13.204], [8.887, -12.506, 9.5], [12.969, -3.992, 9.5], [-0.028, -9.187, 9.5], [2.805, -11.496, 9.5], [6.887, -2.982, 9.5], [9.72, -5.291, 9.5], [12.553, -7.6, 9.5], [0.805, -1.972, 9.5], [3.638, -4.281, 9.5], [6.471, -6.59, 9.5], [9.303, -8.899, 9.5], [12.136, -11.208, 9.5], [0.389, -5.58, 9.5], [3.222, -7.889, 9.5], [6.054, -10.198, 9.5], [7.693, -4.954, 8.194], [10.525, -7.263, 8.194], [13.775, -5.965, 8.194], [1.611, -3.944, 8.194], [4.443, -6.253, 8.194], [7.276, -8.562, 8.194], [10.109, -10.871, 8.194], [13.358, -9.572, 8.194], [1.194, -7.552, 8.194], [4.027, -9.861, 8.194], [6.86, -12.17, 8.194], [10.942, -3.656, 8.194], [12.942, -13.18, 8.194], [0.778, -11.16, 8.194], [4.86, -2.646, 8.194], [8.915, -3.319, 7.0], [11.747, -5.628, 7.0], [0.0, 0.0, 7.0], [2.833, -2.309, 7.0], [5.665, -4.618, 7.0], [8.498, -6.927, 7.0], [11.331, -9.236, 7.0], [-0.417, -3.608, 7.0], [2.416, -5.916, 7.0], [5.249, -8.225, 7.0], [8.082, -10.534, 7.0], [10.914, -12.843, 7.0], [-0.833, -7.215, 7.0], [2.0, -9.524, 7.0], [4.832, -11.833, 7.0]]}, "structure_after_dft": {"cell_A": [[-1.25, -10.823, 0.0], [14.997, -4.329, 0.0], [0.0, 0.0, 27.199]], "symbols": ["B", "N", "B", "N", "B", "N", "B", "N", "B", "N", "B", "N", "B", "N", "B", "N", "B", "N", "B", "N", "B", "N", "B", "N", "B", "N", "B", "N", "B", "N", "B", "N", "B", "N", "B", "N", "B", "N", "B", "N", "B", "N", "B", "N", "B", "N", "B", "N", "B", "N", "B", "N", "B", "N", "B", "N", "B", "N", "B", "N", "B", "N", "Ca", "Ca", "Ca", "Ca", "Ca", "Ca", "Ca", "Ca", "Ca", "Ca", "Ca", "Ca", "Ca", "Ca", "Ca", "N", "N", "N", "N", "N", "N", "N", "N", "N", "N", "N", "N", "N", "N", "N", "Ca", "Ca", "Ca", "Ca", "Ca", "Ca", "Ca", "Ca", "Ca", "Ca", "Ca", "Ca", "Ca", "Ca", "Ca", "Ca", "Ca", "Ca", "Ca", "Ca", "Ca", "Ca", "Ca", "Ca", "Ca", "Ca", "Ca", "Ca", "Ca", "Ca", "N", "N", "N", "N", "N", "N", "N", "N", "N", "N", "N", "N", "N", "N", "N", "Ca", "Ca", "Ca", "Ca", "Ca", "Ca", "Ca", "Ca", "Ca", "Ca", "Ca", "Ca", "Ca", "Ca", "Ca"], "positions_A": [[1.638, -11.336, 20.11], [1.639, -9.892, 20.101], [0.389, -9.171, 20.116], [0.389, -7.728, 20.118], [4.138, -11.336, 20.092], [4.138, -9.893, 20.083], [2.888, -9.171, 20.088], [2.888, -7.728, 20.087], [1.638, -7.006, 20.103], [1.639, -5.563, 20.11], [0.389, -4.842, 20.132], [0.389, -3.399, 20.141], [7.888, -13.5, 20.13], [7.887, -12.057, 20.129], [6.638, -11.336, 20.107], [6.638, -9.893, 20.102], [5.388, -9.172, 20.086], [5.388, -7.728, 20.082], [4.138, -7.006, 20.084], [4.138, -5.563, 20.094], [2.888, -4.842, 20.105], [2.888, -3.399, 20.113], [1.638, -2.677, 20.127], [1.639, -1.234, 20.132], [0.389, -0.513, 20.142], [0.389, 0.93, 20.137], [10.387, -13.5, 20.151], [10.387, -12.057, 20.15], [9.137, -11.336, 20.137], [9.137, -9.893, 20.136], [7.888, -9.171, 20.117], [7.888, -7.728, 20.116], [6.638, -7.006, 20.097], [6.638, -5.564, 20.104], [5.388, -4.842, 20.098], [5.388, -3.399, 20.1], [4.138, -2.678, 20.105], [4.138, -1.234, 20.105], [12.886, -13.5, 20.147], [12.886, -12.057, 20.15], [11.637, -11.336, 20.151], [11.636, -9.893, 20.158], [10.387, -9.171, 20.15], [10.387, -7.728, 20.158], [9.137, -7.007, 20.136], [9.137, -5.564, 20.137], [7.888, -4.842, 20.117], [7.887, -3.399, 20.116], [6.638, -2.678, 20.1], [6.637, -1.234, 20.096], [14.136, -11.335, 20.139], [14.136, -9.892, 20.151], [12.886, -9.171, 20.159], [12.886, -7.728, 20.169], [11.636, -7.007, 20.16], [11.637, -5.564, 20.156], [10.387, -4.842, 20.145], [10.387, -3.399, 20.147], [14.136, -7.006, 20.156], [14.136, -5.563, 20.159], [12.886, -4.842, 20.157], [12.886, -3.399, 20.158], [8.882, -3.24, 15.703], [11.713, -5.549, 15.706], [-0.037, 0.078, 15.701], [2.796, -2.231, 15.706], [5.631, -4.538, 15.705], [8.465, -6.848, 15.703], [11.298, -9.157, 15.697], [-0.451, -3.529, 15.7], [2.379, -5.837, 15.708], [5.215, -8.145, 15.713], [8.051, -10.453, 15.706], [10.88, -12.763, 15.7], [-0.87, -7.137, 15.7], [1.962, -9.446, 15.716], [4.8, -11.755, 15.712], [6.434, -6.502, 14.543], [9.268, -8.81, 14.536], [12.518, -7.512, 14.535], [0.354, -5.493, 14.538], [3.185, -7.801, 14.55], [6.019, -10.109, 14.548], [8.851, -12.417, 14.537], [12.101, -11.12, 14.532], [-0.062, -9.1, 14.541], [2.77, -11.408, 14.548], [6.852, -2.894, 14.542], [9.684, -5.203, 14.539], [12.933, -3.905, 14.536], [0.771, -1.885, 14.536], [3.602, -4.193, 14.542], [7.663, -4.886, 13.213], [10.497, -7.193, 13.21], [13.746, -5.896, 13.209], [1.583, -3.876, 13.211], [4.414, -6.186, 13.216], [7.246, -8.493, 13.214], [10.079, -10.802, 13.208], [13.331, -9.504, 13.208], [1.167, -7.485, 13.217], [3.997, -9.791, 13.222], [6.83, -12.099, 13.215], [10.913, -3.588, 13.21], [12.913, -13.112, 13.209], [0.751, -11.09, 13.215], [4.831, -2.576, 13.216], [8.887, -12.506, 9.484], [12.969, -3.992, 9.484], [-0.028, -9.187, 9.484], [2.805, -11.496, 9.484], [6.887, -2.982, 9.484], [9.72, -5.291, 9.484], [12.553, -7.6, 9.484], [0.805, -1.972, 9.484], [3.638, -4.281, 9.484], [6.471, -6.59, 9.484], [9.303, -8.899, 9.484], [12.136, -11.208, 9.484], [0.389, -5.58, 9.484], [3.222, -7.889, 9.484], [6.054, -10.198, 9.484], [7.693, -4.954, 8.156], [10.525, -7.263, 8.156], [13.775, -5.965, 8.156], [1.611, -3.944, 8.156], [4.443, -6.253, 8.156], [7.276, -8.562, 8.156], [10.109, -10.871, 8.156], [13.358, -9.572, 8.156], [1.194, -7.552, 8.156], [4.027, -9.861, 8.156], [6.86, -12.17, 8.156], [10.942, -3.656, 8.156], [12.942, -13.18, 8.156], [0.778, -11.16, 8.156], [4.86, -2.646, 8.156], [8.915, -3.319, 6.992], [11.747, -5.628, 6.992], [0.0, 0.0, 6.992], [2.833, -2.309, 6.992], [5.665, -4.618, 6.992], [8.498, -6.927, 6.992], [11.331, -9.236, 6.992], [-0.417, -3.608, 6.992], [2.416, -5.916, 6.992], [5.249, -8.225, 6.992], [8.082, -10.534, 6.992], [10.914, -12.843, 6.992], [-0.833, -7.215, 6.992], [2.0, -9.524, 6.992], [4.832, -11.833, 6.992]]}}], "run_times": ["starting structure from the learned potential PET-MAD (152 atoms): 87 s on 16 vCPUs (AMD EPYC).", "r²SCAN+rVV10 relaxation in our DFT code (152 atoms): 994 s on 60 vCPUs (AMD EPYC).", "r²SCAN+rVV10 single point in our DFT code (152 atoms): 362 s on 60 vCPUs (AMD EPYC).", "r²SCAN+rVV10 single points on the whole and its two parts in our DFT code (152 atoms): 208 s on 60 vCPUs (AMD EPYC)."]}